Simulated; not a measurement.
{"formula": "FrMgNiF6", "space_group": "Imma", "property": "effective masses", "method": {"name": "r²SCAN+U without spin–orbit coupling or phonons, as the bare bands' conductivity masses, averaged over each edge's carriers at 300 K", "program": "The DFT code and BoltzTraP2 26.3.1"}, "notes": ["A carrier's mass is the harmonic mean over directions.", "The distance to the next band is the least at one k-point, among the states within 0.1 eV of the edge.", "The moments are held in their order, which a real crystal may have lost at 300 K. Another order, even of nearly the same energy, can halve or double a heavy mass.", "Values are capped at 50 mₑ. A heavier mass is only rough, and the interpolation's noise can make it far too light.", "These masses can depend strongly on the U, and with the same U two codes differed by a quarter in one of our tests. Real carriers in such a crystal may hop as small polarons, which are left out.", "The remaining notes are on the crystal's structure and ground state.", "Nearly all the compounds of Fr from which the hull is built are copies of like elements' compounds, so a missing competing phase is likelier than usual.", "In our tests on five chlorides and bromides, the gap in r²SCAN with a U was up to 1.5 eV too narrow. We have tested no fluoride, whose gap may be several eV too narrow.", "r²SCAN+U can choose the wrong magnetic order, or give one to a crystal that really has none."], "caution": "Some of these results are doubtful; see the notes after them.", "structure": {"cell": {"a": 7.111, "b": 7.449, "c": 10.049}, "sites": [["Fr", "4e", 0, 0.25, 0.625], ["Mg", "4c", 0.25, 0.25, 0.25], ["Ni", "4a", 0, 0, 0], ["F", "4e", 0, 0.25, 0.322], ["F", "4e", 0, 0.25, 0.9331], ["F", "16j", 0.1824, 0.0537, 0.1203]], "relaxed_in": "r²SCAN+U (U = 2.4 eV on Ni)", "starting_structure": "a guess, made by putting other elements into another crystal's structure, with its cell estimated from like compounds, by learned potentials and a fit to DFT's volumes"}, "values": {"electron_mass_mₑ": 4.7, "electron_masses_by_direction_mₑ": {"along c": 2.4, "along a": 4.7, "along b": "over 50"}, "electron_density_of_states_mass_mₑ": 6.7, "effective_density_of_conduction_states_at_300_K_per_cm3": 4.3e+20, "distance_to_the_next_conduction_band_of_its_spin_eV": 0.11, "hole_mass_mₑ": 11, "hole_masses_by_direction_mₑ": {"along b": 7.0, "along c": 10, "along a": 24}, "hole_density_of_states_mass_mₑ": 8.3, "effective_density_of_valence_states_at_300_K_per_cm3": 6e+20, "distance_to_the_next_valence_band_of_its_spin_eV": 0.0}, "ground_state": {"method": "r²SCAN+U", "program": "dft", "energy_above_hull_meV_per_atom": 12, "magnetic_order": "antiferromagnetic"}, "notes_on_the_results": {"notes": ["Electrons: 2.35 mₑ along c, 4.70 along a and over 1500 along b, with a harmonic mean of 4.69. Their density-of-states mass, with all bands and valleys, is 6.68 mₑ. At the edge's own wavevector, the next band of its spin lies 0.32 eV higher. Among the states within 0.1 eV of the edge, that vertical distance falls to about 0.11 eV.", "The gap of these bands, 1.24 eV, is well under HSE06's, 3.12, but HSE06 can overstate the gaps of such compounds, so either may be the nearer.", "The magnetic cell is twice as large as the crystal's primitive cell. That folds the bands, so the next band can be the same one, brought from another wavevector."], "on_the_method": {"known_error": "We have no test on magnets or on bands as narrow as its electrons' and holes', whose masses depend strongly on the functional and the U, and whose real carriers often hop as small polarons."}}, "run_times": {"this_property": ["r²SCAN+U single point with band energies, 8 runs (36 atoms, 72 k-points, spin-polarised): from 48 s (bands at 26 k-points) to 6.0 min (bands at 160 k-points) on 16 vCPUs, summing to 28 min.", "BoltzTraP2, band interpolation and Boltzmann transport (36 atoms, 8 bands, 237 irreducible k-points): 4 s on 4 vCPUs (AMD EPYC).", "Together these used 7.4 vCPU-hours."]}}